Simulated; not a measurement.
{"formula": "BaCe2ZnS5", "space_group": "I4/mcm", "property": "band gap and magnetic moments under pressure", "method": {"name": "r²SCAN, from cells of slightly less and more volume with the shape and atoms relaxed, at 0 K", "program": "dft", "known_error": "In our tests of r²SCAN on nine mostly stiff crystals without moments, the gap's dE/d ln V was on average 1.0 eV from the measured one and its dE/dP 7 meV per GPa, though a soft crystal's error per GPa can be many times that, and those tests say nothing of a magnet's slopes."}, "notes": ["The remaining notes are on the crystal's structure and ground state.", "r²SCAN leaves the 4f electron of trivalent Ce at the Fermi level, which can make an insulator a metal. A partly filled 4f shell has several states in r²SCAN, and a calculation can end in one that is up to 0.1 eV per atom above the lowest.", "Beside the open 4f shell of trivalent Ce, Eu or Yb, the gap in r²SCAN usually opens at the 4f levels, and was 4 to 8 times too narrow in our tests on five oxides.", "r²SCAN can choose the wrong magnetic order, or give one to a crystal that really has none."], "caution": "The crystal's structure or ground state is in some doubt; see the notes after the results.", "structure": {"cell": {"a": 7.925, "c": 13.652}, "sites": [["Ba", "4a", 0, 0, 0.25], ["Ce", "8h", 0.1625, 0.6625, 0], ["Zn", "4b", 0, 0.5, 0.25], ["S", "4c", 0, 0, 0], ["S", "16l", 0.15, 0.65, 0.3643]], "relaxed_in": "r²SCAN", "starting_structure": "a measured one from the Crystallography Open Database"}, "values": {"gap_slope_with_pressure_meV_per_GPa": -54.5, "gap_slope_with_log_volume_eV": 3.39, "least_direct_gap_slope_with_log_volume_eV": 3.39, "log_moment_slope_with_log_volume": 0.11, "hydrostatic_bulk_modulus_GPa": 62.2}, "ground_state": {"method": "r²SCAN", "program": "dft", "energy_above_hull_meV_per_atom": 3, "band_gap_eV": 0.56, "magnetic_order": "ferromagnetic", "kind_of_order_is_decided_in_this_method": false}, "notes_on_the_results": {"notes": ["With 2% less and more volume (steps of 0.02 in ln V), and the shape and atoms relaxed, in the same magnetic order, the pressure changes by +1.29 and −1.19 GPa, which is a bulk modulus of 62.2 GPa. Each 1% of volume changes a by 0.35% and c by 0.30%.", "The r²SCAN gap changes by −68 meV when squeezed and by +68 meV when stretched, so dE/d ln V is 3.39 eV and dE/dP is −54.5 meV per GPa.", "The gap stays direct, so the least direct gap has nearly the same slope.", "The integral of the spin density's size, which is 0.25 μB per atom, changes by −0.22% when squeezed and by +0.22% when stretched, so d ln m/d ln V is 0.11. The net moment doesn't change.", "The remaining notes are on the crystal's structure and ground state.", "The magnetic order is undecided, since the lowest states are too close to rank with confidence.", "The gap depends on the order: in r²SCAN and on the same k-points, another state, with opposed spins and no net moment, has a gap that is 0.16 eV wider.", "A distortion to a lower symmetry strains the crystal by up to 0.3% and shifts atoms by up to 0.05 Å, which is averaged out in the structure that is given."]}, "run_times": {"this_property": ["r²SCAN relaxation in a fixed cell, 6 runs (18 atoms, 96 k-points, spin-polarised): from 2.2 min (2 steps) to 14 min (5 steps) on 16 vCPUs (AMD EPYC), summing to 31 min.", "r²SCAN single point with band energies, 3 runs (18 atoms, 96 k-points, bands at 24 k-points, spin-polarised): 99 s to 5.8 min each on 16 vCPUs (AMD EPYC), summing to 9.1 min.", "Together these used 11 vCPU-hours."]}}